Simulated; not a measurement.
{"formula": "MnCu6Zn5", "space_group": "Immm", "property": "Bader charges", "method": {"name": "r²SCAN, with Bader's analysis of the density", "program": "our DFT code", "known_error": "In our tests on over 100 crystals, our DFT code's and VASP's mean charges of an element differed by 0.01 e in the median, and by about 0.3 e at most, in perchlorates, where our DFT code's match a calculation with all the electrons."}, "notes": ["Sites are numbered by element in the order of the structure's list, and are given only where an element's atoms differ by 0.05 e or more.", "A Bader charge is not an oxidation state: in a salt it's usually smaller, and in an alloy it also counts how the atoms share the space.", "Our own script averages the atoms' charges, and gives any maximum of the density on a bond between two like atoms of a non-metal or metalloid to those atoms.", "Electrons between the atoms, as in an electride, count as an atom's unless the density has a maximum there.", "The remaining notes are on the crystal's structure and ground state.", "r²SCAN can give a metal moments that are too large, or that the real one lacks, and can choose the wrong order."], "caution": "The crystal's structure or ground state is in some doubt; see the notes after the results.", "structure": {"cell": {"a": 4.135, "b": 5.908, "c": 12.373}, "sites": [["Mn", "2a", 0, 0, 0], ["Cu", "4h", 0, 0.2417, 0.5], ["Cu", "8l", 0, 0.2546, 0.1699], ["Zn", "2d", 0.5, 0, 0.5], ["Zn", "4i", 0, 0, 0.3327], ["Zn", "4j", 0.5, 0, 0.1614]], "relaxed_in": "r²SCAN", "starting_structure": "a calculated one from the Alexandria database"}, "values": {"mean_charges_e": {"Mn": 0.64, "Cu": -0.23, "Zn": 0.15}, "charges_of_unlike_sites_e": {"Cu1": -0.27, "Cu2": -0.21, "Zn1": 0.13, "Zn2": 0.19, "Zn3": 0.13}, "mean_basin_volumes_Å3": {"Mn": 11.7, "Cu": 13.0, "Zn": 12.3}}, "ground_state": {"method": "r²SCAN", "program": "our DFT code", "energy_above_hull_meV_per_atom": 18, "magnetic_order": "ferromagnetic", "kind_of_order_is_decided_in_this_method": false}, "notes_on_the_results": {"notes": ["The remaining notes are on the crystal's structure and ground state.", "The crystal's relaxation moved far from the starting structure.", "The magnetic order is undecided, since the lowest states are too close to rank with confidence."]}, "run_times": {"this_property": ["Our DFT code, r²SCAN single point with Bader charges (12 atoms, 560 k-points, spin-polarised): 47 s on 16 vCPUs (AMD EPYC)."]}}